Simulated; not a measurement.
{"material": "amorphous C₅₈H₄₂ at 2.461 g/cm³", "nominal_atomic_percent": {"C": 58.0, "H": 42.0}, "how_its_cells_were_made": "Learned potentials (NEPs) cooled 6 melts of about 143 atoms (starting temperature 4000 K) at 8.8 K/ps, at the stated density. Of several coolings of each, the amorphous one of lowest energy was annealed by the learned potential PET-MAD. The amorphous ones were 5 from NEP89. VASP, in r²SCAN+rVV10 without spin, then relaxed each glass's atoms at 0 K. Springs hindered gas molecules from forming while it was hot. The density is an input. So fast a quench leaves far more dangling bonds than a real film has, and the composition may really crystallise or unmix.", "remarks": ["Some of these results are doubtful; see the notes after them."], "cell": "Number 3 of 5. One cell's values scatter about the glass's.", "atoms_in_the_cell": {"C": 83, "H": 60}, "structure": {"method": "A learned potential's quench, last relaxed in r²SCAN+rVV10 by our DFT code.", "cubic_cell_side_angstrom": 8.936, "positions_angstrom": {"C": [[6.43, 4.2, 8.9], [8.14, 8.22, 0.01], [1.11, 1.05, 7.02], [8.52, 8.63, 1.36], [1.81, 6.56, 0.1], [0.27, 2.96, 4.11], [3.36, 1.64, 6.27], [8.35, 5.84, 0.42], [2.42, 1.69, 7.2], [0.4, 7.53, 1.98], [4.87, 4.43, 3.28], [7.86, 4.4, 0.23], [8.33, 3.42, 1.29], [1.78, 5.06, 8.88], [3.46, 1.43, 2.76], [8.49, 8.88, 5.45], [6.56, 2.09, 4.8], [8.52, 2.07, 0.66], [5.5, 8.22, 2.55], [3.14, 4.41, 1.67], [2.54, 2.41, 8.48], [5.49, 0.25, 3.71], [5.94, 0.4, 8.02], [3.34, 7.43, 4.5], [2.69, 2.67, 3.25], [0.93, 0.4, 5.73], [2.5, 8.58, 1.19], [6.02, 4.4, 2.25], [6.64, 1.24, 3.59], [1.44, 0.26, 3.36], [7.23, 3.39, 2.42], [3.65, 5.99, 4.55], [4.84, 2.82, 7.72], [8.67, 6.21, 1.88], [2.8, 4.64, 7.91], [3.42, 7.84, 3.23], [3.55, 8.31, 5.63], [1.35, 5.01, 4.88], [6.05, 6.19, 4.29], [0.08, 1.07, 1.49], [1.51, 5.69, 6.2], [0.79, 1.34, 2.6], [7.05, 7.2, 6.73], [0.81, 3.61, 1.78], [6.35, 6.93, 8.01], [1.81, 0.57, 4.75], [7.34, 6.94, 0.15], [4.49, 7.06, 2.56], [1.2, 2.72, 2.89], [3.63, 3.48, 8.4], [4.15, 3.91, 0.75], [1.77, 4.29, 1.17], [5.49, 4.21, 0.93], [7.52, 0.32, 8.09], [8.9, 2.04, 7.03], [5.14, 1.55, 8.58], [7.99, 6.02, 6.52], [7.92, 3.7, 3.74], [3.97, 5.44, 5.88], [6.22, 0.52, 6.58], [2.86, 7.97, 6.87], [7.49, 8.67, 6.6], [5.95, 3.8, 7.61], [0.31, 3.42, 6.61], [5.82, 1.59, 5.92], [0.98, 3.58, 5.26], [7.0, 3.33, 4.8], [1.75, 7.32, 1.34], [0.45, 6.01, 6.98], [0.63, 5.96, 8.43], [0.67, 7.9, 3.4], [8.03, 1.75, 8.25], [3.26, 0.76, 5.11], [4.27, 1.14, 3.97], [8.44, 7.87, 4.33], [2.75, 0.1, 2.59], [2.56, 5.14, 3.92], [4.79, 5.91, 3.6], [5.37, 7.99, 8.33], [6.49, 2.08, 2.4], [4.62, 2.35, 6.36], [3.35, 4.04, 3.08], [2.78, 5.24, 6.71]], "H": [[0.95, 3.87, 7.34], [5.22, 3.98, 4.19], [8.41, 6.88, 4.72], [7.74, 6.25, 2.41], [3.44, 8.42, 0.68], [6.08, 7.22, 4.56], [0.12, 7.97, 8.4], [3.3, 5.48, 1.62], [1.57, 2.81, 8.7], [4.66, 2.11, 4.23], [8.89, 2.0, 4.44], [4.64, 6.12, 6.41], [5.57, 1.89, 0.56], [1.81, 7.79, 6.72], [7.15, 2.35, 8.13], [3.01, 8.69, 7.65], [6.74, 6.99, 1.05], [6.29, 7.11, 5.99], [4.62, 8.24, 5.86], [2.68, 2.53, 4.31], [8.33, 3.96, 6.58], [6.79, 1.49, 1.54], [8.06, 0.82, 4.98], [8.2, 1.77, 6.27], [6.8, 4.01, 5.59], [6.74, 3.36, 7.02], [2.52, 6.98, 8.39], [5.81, 6.0, 7.97], [0.36, 5.5, 2.39], [5.07, 7.88, 0.41], [3.28, 7.04, 7.18], [6.44, 5.39, 2.24], [6.92, 6.0, 3.71], [4.03, 1.66, 1.87], [7.49, 5.25, 7.09], [7.95, 5.64, 5.51], [4.37, 6.71, 1.54], [0.52, 5.45, 4.35], [0.97, 0.36, 7.85], [6.49, 7.8, 2.5], [7.59, 8.67, 1.92], [6.12, 5.57, 5.16], [2.72, 1.76, 0.39], [1.92, 3.08, 5.43], [5.59, 4.64, 7.03], [4.5, 7.86, 7.74], [5.37, 8.81, 1.65], [1.36, 7.19, 3.81], [8.36, 4.09, 8.27], [4.55, 3.17, 5.66], [1.92, 0.34, 0.6], [8.11, 4.76, 3.73], [2.28, 6.75, 2.09], [5.67, 8.65, 4.62], [7.59, 0.75, 3.46], [4.53, 4.54, 5.73], [4.2, 1.11, 8.84], [2.14, 5.73, 3.13], [5.45, 2.31, 2.28], [7.52, 8.0, 3.79]]}}, "density": {"method": "It's an input.", "g_per_cm3": 2.46}, "pressure": {"method": "The static pressure at that density, in r²SCAN+rVV10 by our DFT code.", "known_error": "It was within 1.5 GPa of VASP's in 19 films. It depends on the quench, and isn't a prediction of a deposited film's stress.", "caution": "Some of these results are doubtful; see the notes after them.", "gpa": 30.7, "notes_on_the_results": {"caution": ["At this density the quenched network is strongly compressed, so the values below aren't those of a film that is free of stress."]}}, "thermal_conductivity": {"method": "Calculated by the harmonic theory of Allen and Feldman, in r²SCAN+rVV10 without spin, by our plane-wave PAW DFT code. That relaxed the cell's atoms again at its volume, to 0.003 eV/Å, and found its force constants by perturbation theory, at 500 eV and the k-point (¼, ¼, ¼). They were interpolated to 4×4×4 wavevectors. The long-ranged forces of the Born charges are left out in this cell, where the filled and empty levels at that k-point, which may be a defect's, lie within 0.5 eV, and the levels there are smeared by 0.05 eV. A mode's diffusivity sums its couplings to the others by the heat flux, and we gave that sum's delta function a Gaussian's standard deviation of 2.7 meV, which is four spacings of the lower half of the modes. The modes have Bose–Einstein statistics, and the structure is frozen at every temperature. Anharmonicity, the long free paths of sound waves, any electrons' heat and a film's interfaces are left out.", "known_error": "It failed its check, and can read far too low. For 17 films of silicon nitride, silicon and carbon at room temperature, it gave a median 0.7 of the measured value, and 0.4 to 1.0 for eight in ten. It told them apart no better than one constant does. Hydrogenated silicon came out at a third of the measured value, and a bulk diamond-like carbon at under a tenth. Three carbon films read 0.8 to 1.5 at room temperature, and 0.4 to 0.9 at 100 K.", "cautions": ["Some of these results are doubtful; see the notes after them."], "at_300_k_w_per_m_k": 1.51, "along_x_y_and_z_at_300_k_w_per_m_k": [1.54, 1.4, 1.59], "by_temperature_w_per_m_k": {"100 K": 0.392, "150 K": 0.709, "200 K": 1.01, "250 K": 1.28, "300 K": 1.51, "400 K": 1.88, "500 K": 2.13, "600 K": 2.31}, "notes_on_the_results": {"cautions": ["In this cell, halving or doubling the Gaussian changes the value at 300 K by 11%.", "In this cell, halving or doubling the Gaussian changes the value at 100 K by 33%."]}}, "notes_on_the_results": {"remarks": ["1 of the 6 melts ended with crystallites or stacked layers, and is left out."]}, "run_times": ["r²SCAN+rVV10 relaxation, perturbation theory and Allen–Feldman sums in our DFT code (143 atoms): 446 s on 16 vCPUs (AMD EPYC)."]}